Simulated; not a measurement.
{"series": "Sharp joins with Si-terminated MoSi2(001)", "what_changes": "the other conductor, and with it the match of the lattices", "about": "These values are gathered from the members' own records, and the series may have further members that aren't given here. A pair of members is compared in the methods that have both. The methods disagree on it if two put it in opposite orders, each by more than any stated margin, and it's otherwise too close to tell if one is within that margin. Signs are counted likewise. A percentage is null where the mean size is within the margin. Agreement between methods doesn't show that they're right.", "quantities": [{"quantity": "the specific resistance at 300 K, in fΩ m²", "methods_and_checks": ["Landauer transmission at zero bias between perfect leads, by plane-wave DFT, with every method on one structure. The value is 1/G − (1/G₁ + 1/G₂)/2, where G₁ and G₂ are the ballistic conductances of the two leads alone. This method missed its lab check. On sharp joins of 27 pairs of elemental metals, the main method differed from the resistances measured in cold, mostly sputtered multilayers by a factor of 1.8 on average, with 16 too high, and several off by over threefold. A magnet counted by a quarter of the sum of its two spins' resistances. Without the 4 pairs that mix most in those samples the mean factor was 1.6. Where two pairs' measurements differ by over 75%, it ordered them rightly 83% of the time. Through a layer of h-BN it was many orders of magnitude under the one measurement, whose transferred sheet may not have been in clean contact. We found no usable measurement for a conducting liner, a residue or a compound's join."], "members": [{"member": "Cu(001)", "note": "8:5 cells of Cu:MoSi2, with their closest rows 18° apart and strains of up to 0.1%. In r²SCAN, PBEsol and LAK: a crystal has few channels. Other forms, in r²SCAN: 48 (0.02 J/m² higher).", "r²SCAN": 37.2, "PBEsol": 35.0, "LAK": 42.2}, {"member": "Mo(001)", "note": "2:2 cells of Mo:MoSi2, with their closest rows 0° apart and strains of up to 0.8%. In r²SCAN, PBEsol and LAK: a crystal's potential in the slab strays from its bulk's by over 0.15 eV somewhere, so the slab may be too short. In r²SCAN, PBEsol and LAK: a crystal has few channels. ", "r²SCAN": 9.76, "PBEsol": 8.93, "LAK": 12.5}], "agreement": {"margin": 0.02, "all methods": {"on_each_member's_sign": {"agree": 2, "disagree": 0}, "on_each_pair's_order": {"agree": 1, "disagree": 0}}, "PBEsol against r²SCAN": {"on_each_member's_sign": {"agree": 2, "disagree": 0}, "on_each_pair's_order": {"agree": 1, "disagree": 0}, "mean_difference": -1.52, "mean_absolute_difference_as_percent_of_the_mean_size": 6.5, "mean_absolute_difference_in_changes_between_members_as_percent_of_their_mean_size": 5.0}, "LAK against r²SCAN": {"on_each_member's_sign": {"agree": 2, "disagree": 0}, "on_each_pair's_order": {"agree": 1, "disagree": 0}, "mean_difference": 3.87, "mean_absolute_difference_as_percent_of_the_mean_size": 16.5, "mean_absolute_difference_in_changes_between_members_as_percent_of_their_mean_size": 8.2}}}, {"quantity": "the work of adhesion (the least, where several interfaces were parted), in J/m²", "methods_and_checks": ["Plane-wave DFT, at 0 K, with the other methods as single points. Works of adhesion missed our lab check, on 12 similar pairs, nearly all with Cu. Clean cells at 0 K differed from the measurements, most of which were made hot, by 99% of their size on average (10 too high)."], "members": [{"member": "Cu(001)", "note": "8:5 cells of Cu:MoSi2, with their closest rows 18° apart and strains of up to 0.1%.", "r²SCAN": 2.93, "PBEsol": 3.17, "RPBE": 2.26}, {"member": "Mo(001)", "note": "2:2 cells of Mo:MoSi2, with their closest rows 0° apart and strains of up to 0.8%.", "r²SCAN": 5.33, "PBEsol": 5.49, "RPBE": 4.62}], "agreement": {"margin": 0.05, "all methods": {"on_each_member's_sign": {"agree": 2, "disagree": 0}, "on_each_pair's_order": {"agree": 1, "disagree": 0}}, "PBEsol against r²SCAN": {"on_each_member's_sign": {"agree": 2, "disagree": 0}, "on_each_pair's_order": {"agree": 1, "disagree": 0}, "mean_difference": 0.2, "mean_absolute_difference_as_percent_of_the_mean_size": 4.8, "mean_absolute_difference_in_changes_between_members_as_percent_of_their_mean_size": 3.3}, "RPBE against r²SCAN": {"on_each_member's_sign": {"agree": 2, "disagree": 0}, "on_each_pair's_order": {"agree": 1, "disagree": 0}, "mean_difference": -0.69, "mean_absolute_difference_as_percent_of_the_mean_size": 16.7, "mean_absolute_difference_in_changes_between_members_as_percent_of_their_mean_size": 1.7}}}]}